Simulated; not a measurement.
{"formula": "BaCe2FeS5", "space_group": "I4/mcm", "property": "a calculation that gave no result", "of": {"calculation": "magnetocrystalline anisotropy", "settings": {"functional": "r2SCAN", "self-consistent": false}}, "method": {"name": "magnetocrystalline anisotropy, for the crystal as relaxed in r²SCAN", "program": "dft"}, "notes": ["The remaining notes are on the crystal's structure and ground state.", "r²SCAN leaves the 4f electron of trivalent Ce at the Fermi level, which can make an insulator a metal. A partly filled 4f shell has several states in r²SCAN, and a calculation can end in one that is up to 0.1 eV per atom above the lowest.", "Beside the open 4f shell of trivalent Ce, Eu or Yb, the gap in r²SCAN usually opens at the 4f levels, and was 4 to 8 times too narrow in our tests on five oxides.", "r²SCAN can choose the wrong magnetic order, or give one to a crystal that really has none."], "caution": "The crystal's structure or ground state is in some doubt; see the notes after the results.", "structure": {"cell": {"a": 7.925, "c": 13.558}, "sites": [["Ba", "4a", 0, 0, 0.25], ["Ce", "8h", 0.1622, 0.6622, 0], ["Fe", "4b", 0, 0.5, 0.25], ["S", "4c", 0, 0, 0], ["S", "16l", 0.149, 0.649, 0.3638]], "relaxed_in": "r²SCAN", "starting_structure": "a calculated one from the Materials Project"}, "ground_state": {"method": "r²SCAN", "program": "dft", "energy_above_hull_meV_per_atom": 6, "magnetic_order": "ferromagnetic", "kind_of_order_is_decided_in_this_method": false}, "notes_on_the_results": {"notes": ["The anisotropy is not settled, since the spins' response to spin–orbit coupling comes out unstable. An unstable response may be the method's fault, or the calculated collinear order may be no minimum.", "The remaining notes are on the crystal's structure and ground state.", "The magnetic order is undecided, since an order that lay near or below parallel spins in rougher runs has no final run on this structure.", "A distortion to a lower symmetry shifts atoms by up to 0.05 Å, which is averaged out in the structure that is given."]}, "run_times": {"this_calculation": ["r²SCAN single point with force-theorem magnetic anisotropy, stopped by an error, 3 runs (18 atoms, 32 k-points, spin-polarised): 4.6 to 6.7 min each on 16 vCPUs (AMD EPYC), summing to 16 min."]}}